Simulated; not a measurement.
{"formula": "La3Mo4O16F", "space_group": "P-1", "property": "point defect", "of": {"defect": "F vacancy"}, "method": {"name": "HSE06 supercell at one k-point, with the atoms held where r²SCAN left them after a search in PBEsol, and corrected for its size", "program": "VASP 6.6.1, with our DFT code for the band gap and the permittivities, and pydefect 0.10.1 for the correction", "known_error": "Seven anion vacancies' levels were 0.5 eV from measured ones on average."}, "notes": ["Charges from +1 to −1 were calculated, in a supercell of 96 atoms whose images lie 9.4 Å apart. There, at one mean-value k-point, away from Γ, VASP relaxed five defect structures with PBEsol, and then, with r²SCAN, the best at each charge that the defect held. A relaxation stops, often at its first step in the second functional, once it is predicted to gain under 4 meV more in the first or 8 meV in the second, and that gain is counted. One that runs out of steps may have up to 50 meV left. The size correction (after Kumagai and Oba) uses a static permittivity of 11.8 to 14.1 by axis.", "In such a compound of Mo, HSE06's gap may be too wide as well as too narrow, and the levels' depths err with it.", "The remaining notes are on the crystal's structure and ground state.", "In a wide-gap oxide of Ti, V, Nb, Ta, Mo or W, the gap in r²SCAN is typically 0 to 15% below the measured edge of absorption, by our tests."], "caution": "Some of these results are doubtful; see the notes after them.", "structure": {"cell": {"a": 7.255, "b": 7.461, "c": 14.74, "alpha": 102.36, "beta": 101.33, "gamma": 100.24}, "sites": [["La", "2i", 0.1085, 0.1643, 0.2389], ["La", "2i", 0.2162, 0.7206, 0.3774], ["La", "2i", 0.2797, 0.6555, 0.1052], ["Mo", "2i", 0.1603, 0.4255, 0.8309], ["Mo", "2i", 0.2286, 0.2598, 0.4883], ["Mo", "2i", 0.3089, 0.0918, 0.015], ["Mo", "2i", 0.4003, 0.9246, 0.6715], ["O", "2i", 0.0291, 0.7859, 0.2139], ["O", "2i", 0.0697, 0.2275, 0.5616], ["O", "2i", 0.0915, 0.5448, 0.9321], ["O", "2i", 0.1249, 0.543, 0.7412], ["O", "2i", 0.1429, 0.9613, 0.9081], ["O", "2i", 0.164, 0.4168, 0.4186], ["O", "2i", 0.191, 0.9176, 0.7151], ["O", "2i", 0.2086, 0.0572, 0.3921], ["O", "2i", 0.24, 0.3051, 0.0436], ["O", "2i", 0.2631, 0.9957, 0.1141], ["O", "2i", 0.3346, 0.8928, 0.5466], ["O", "2i", 0.3951, 0.388, 0.8611], ["O", "2i", 0.4349, 0.8498, 0.2765], ["O", "2i", 0.4505, 0.8272, 0.0001], ["O", "2i", 0.4635, 0.3375, 0.5595], ["O", "2i", 0.4752, 0.2444, 0.3], ["F", "2i", 0.2317, 0.4854, 0.2309]], "relaxed_in": "r²SCAN", "starting_structure": "a calculated one from the Materials Project"}, "values": {"host_band_gap_eV": 5.09, "stable_charges": [1, 0], "further_charges_may_be_stable": true, "transition_levels": [{"charges": "+1/0", "above_valence_band_eV": 4.13, "below_conduction_band_eV": 0.96}]}, "ground_state": {"method": "r²SCAN", "program": "our DFT code", "energy_above_hull_meV_per_atom": 8, "magnetic_order": "none"}, "notes_on_the_results": {"notes": ["VASP then ran HSE06 on two of the defect's structures and on the perfect cell, with the atoms held. Those are the states that were stable in r²SCAN or might become so, and the hybrid hasn't tested any other charge. The valence-band top is the perfect cell's highest level, moved by r²SCAN's step from its k-point to the true top, and the gap of 5.1 eV is HSE06's by our DFT code.", "As the Fermi level rises through the gap, the defect's charge goes from +1 to 0. (+1/0) lies 4.13 eV above the valence-band top and 0.96 eV below the conduction-band bottom. No negative state was found to be stable in the gap.", "Counting from the valence-band top, the study from r²SCAN's energies, in the same gap, has (+1/0) at 4.20 eV.", "At a charge of +1, its 3 nearest La (at first 2.44 to 2.51 Å away) move about 0.15 Å outwards, and its 6 nearest O (at first 2.68 to 2.95 Å away) move by up to 0.1 Å outwards and 0.7 Å inwards. At a charge of 0, with one unpaired electron and 83% of the atoms' spin on one Mo, its 3 nearest La (at first 2.44 to 2.51 Å away) move about 0.1 Å outwards, and its 6 nearest O (at first 2.68 to 2.95 Å away) move by up to 0.1 Å outwards and 0.9 Å inwards.", "The study in r²SCAN has these doubts, which the hybrid hasn't tested. With the Fermi level at the valence-band top, O on F's site and a distant vacancy of O together cost 1.7 eV less, so there this vacancy may turn into such a pair."]}, "run_times": {"this_property": ["Our DFT code, r²SCAN single point (48 atoms, 18 k-points): 17 s on 16 vCPUs (AMD EPYC).", "Our DFT code, HSE06 single point with band energies (48 atoms, 8 k-points, bands at 5 k-points): 8.1 min on 32 vCPUs (AMD EPYC).", "Our DFT code, r²SCAN single point with band energies (48 atoms, 32 k-points, bands at 4 k-points): 11 s on 16 vCPUs (AMD EPYC).", "Our DFT code, r²SCAN DFPT Γ-point phonons, permittivity and Born charges with their ground state (48 atoms, 18 k-points, further k-points of its own for the field's response): 5.0 min on 16 vCPUs (AMD EPYC).", "pydefect, finite-size charge corrections, 6 runs: 2 to 3 s each on 4 vCPUs (AMD EPYC), summing to 16 s.", "Its runs, timed or not, include those on the perfect crystal, and the semilocal search for the defect's structures."]}}